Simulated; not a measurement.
{"formula": "Y3TaO7", "space_group": "Cmcm", "property": "relaxed structure and formation energy", "method": {"name": "r²SCAN", "program": "dft", "known_error": "On oxides and halides in our tests, it missed measured formation enthalpies by 0.07 eV per atom and volumes by 1% on average. Its competing phases and elements may have used any of our builds. Put on one zero, their energies agreed within 0.13 meV per atom in nine of ten, but about one magnetic run in fifty ended in another state."}, "notes": ["A learned potential took the relaxation's first steps, and DFT finished it. No distortion of lower symmetry was looked for, except any that an order of spins or orbitals brings, so the crystal may be unstable against one.", "The values with spin–orbit coupling rest on a further run, with no atom moved. All the others leave it out.", "The hull is built from a list of measured and predicted phases of these elements, in the same method. Most of those were relaxed by a learned potential and then loosely by DFT, which in a few left the potential's cell as it was.", "In our tests the cohesive energies of 22 transition metals missed by 0.4 eV per atom on average, and a compound carries its elements' errors in proportion.", "A label such as Y1 counts that element's sites, in the structure's order.", "The formation energy is relative to hcp Y (ferromagnetic in r²SCAN, unlike the real metal; the moments lower that metal by about 40 meV per Y atom), bcc Ta and O₂ molecules.", "In a wide-gap oxide of Ti, V, Nb, Ta, Mo or W, the gap in r²SCAN is typically 0 to 15% below the measured edge of absorption, by our tests.", "With spin–orbit coupling a gap in r²SCAN is usually too narrow, so it needn't be nearer the real one than the gap without."], "values": {"formation_energy_eV_per_atom": -3.713, "energy_above_hull_meV_per_atom": 0, "cohesive_energy_eV_per_atom": 7.37, "band_gap_eV": 4.06, "gap_is_direct": false, "least_direct_gap_eV": 4.17, "density_g_per_cm3": 6.41, "volume_Å3_per_atom": 13.18, "magnetic_order": "none", "formation_energy_with_spin_orbit_eV_per_atom": -3.712, "band_gap_with_spin_orbit_eV": 3.96, "least_direct_gap_with_spin_orbit_eV": 4.09, "dimensions_of_bonding": 3, "is_polar": false, "nearest_neighbours_Å": {"Ta–O": 1.97, "Y–O": 2.19}, "neighbours": {"Y1": "8 O (2 at 2.31, 2 at 2.36 and 4 at 2.61 Å) [distorted YO₈ cube]", "Y2": "7 O at 2.19 to 2.46 Å", "Ta": "6 O (4 at 1.97 and 2 at 1.99 Å) [TaO₆ octahedron, angles 83 to 97°]", "O1 and O3": "4 Y at 2.19 to 2.36 Å", "O2": "2 Ta at 1.99 Å (139° apart) and 2 Y at 2.46 Å", "O4": "1 Ta at 1.97 Å and 3 Y (1 at 2.27, 1 at 2.41 and 1 at 2.61 Å)"}, "shortest_distances_of_other_pairs_Å": {"Y–Y": 3.45, "Y–Ta": 3.53, "Ta–Ta": 3.73}, "lowest_mixture_of_other_formulas": [{"formula": "YTaO4", "space_group": "P2/c", "share_of_atoms": 0.545, "formation_energy_eV_per_atom": -3.563, "structure_is_from": "the Materials Project"}, {"formula": "Y2O3", "space_group": "Ia-3", "share_of_atoms": 0.455, "formation_energy_eV_per_atom": -3.871, "structure_is_from": "the Materials Project"}], "energy_above_that_mixture_meV_per_atom": -10}, "measured": ["Measured on Y3TaO7 (C2221): volume 13.17 Å³/atom (diffraction)."], "structure": {"cell": {"a": 7.405, "b": 10.488, "c": 7.466}, "sites": [["Y", "4a", 0, 0, 0], ["Y", "8g", 0.2329, 0.267, 0.25], ["Ta", "4b", 0, 0.5, 0], ["O", "4c", 0, 0.138, 0.25], ["O", "4c", 0, 0.4342, 0.25], ["O", "4c", 0, 0.8709, 0.25], ["O", "16h", 0.1968, 0.3754, 0.532]], "relaxed_in": "r²SCAN", "before_relaxation": {"source": "a calculated one from the Materials Project", "space_group": "Cmcm", "cell": {"a": 7.401, "b": 10.491, "c": 7.471}, "sites": [["Y", "4a", 0, 0, 0], ["Y", "8g", 0.2329, 0.267, 0.25], ["Ta", "4b", 0, 0.5, 0], ["O", "4c", 0, 0.1378, 0.25], ["O", "4c", 0, 0.4341, 0.25], ["O", "4c", 0, 0.8709, 0.25], ["O", "16h", 0.1973, 0.3753, 0.5318]]}}, "notes_on_the_results": {"notes": ["Through its 8 O, Y1 shares edges with 10 Y and 2 Ta. Through its 7 O, Y2 shares edges with 7 Y and 2 Ta, and corners with 1 Y and 2 Ta. Through its 6 O, Ta shares edges with 6 Y, and corners with 4 Y and 2 Ta (Ta–O–Ta 139°).", "Another structure of this formula, a measured one (COD 1525169) in space group C222_1, lies 3 meV per atom below the crystal, which counts as a tie, and has nearly the same volume.", "The relaxed crystal is itself among the listed phases, one from the Materials Project, and the Materials Project or the COD lists a sample in its space group.", "No moments survive from a start with parallel spins.", "The band gap is indirect, from the zone-boundary point k = (0, 1, 0) to Γ. The least direct gap lies at the zone-boundary point k = (0, 1, 0). Here k is in the reciprocal axes of the conventional cell."]}, "run_times": {"relaxation_and_ground_state": ["r²SCAN single point, 3 runs (22 atoms): from 11 s (3×3×3 k-mesh) to 24 s (128 k-points) on 4 vCPUs (AMD EPYC), summing to 54 s.", "r²SCAN relaxation (22 atoms, 36 k-points, 5 steps): 7 s on 16 vCPUs (AMD EPYC).", "r²SCAN single point with band energies (22 atoms, 36 k-points, bands at 53 k-points): 11 s on 16 vCPUs (AMD EPYC).", "r²SCAN single point with band energies (22 atoms, 36 k-points, bands at 8 k-points): 8 s on 4 vCPUs (AMD EPYC).", "r²SCAN+SOC single point with band energies, 2 runs (22 atoms, 3×3×3 k-mesh): 11 s (bands at 10 k-points) and 13 s (with a search for the band edges over many further k-points) on 16 vCPUs (AMD EPYC).", "Together these used 15 vCPU-minutes."]}}